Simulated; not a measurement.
{"formula": "InGeS3", "space_group": "P-31m", "property": "refractive index and optical absorption", "method": {"name": "r²SCAN+rVV10 by independent particles, moved to HSE06's gap, without excitons, local fields, phonons or spin–orbit coupling", "program": "dft", "known_error": "In our tests on 54 crystals with direct gaps over 1.2 eV, it missed the refractive index measured below the gap by 3% on average, while Abbe numbers were about a quarter too high, and absorption near the edge was often only half the measured."}, "notes": ["Local fields would lower the index and the absorption most for light polarised perpendicular to its layers. In our tests on four layered semiconductors, that index less the one within the layers was 0.2 to 0.6 too high, so a large birefringence may be half the real one, and a small one many times too small or of the wrong sign.", "The onsets share the error of HSE06's gap. In our tests on 150 semiconductors to which it gave 1 to 4 eV, HSE06 missed the measured gap by 0.3 eV on average, and was up to about 1 eV too narrow in ionic ones.", "The remaining notes are on the crystal's structure and ground state.", "The gap in r²SCAN+rVV10 is typically 20 to 30% too narrow, by our tests."], "caution": "Some of these results are doubtful; see the notes after them.", "structure": {"cell": {"a": 6.298, "c": 6.548}, "sites": [["In", "2c", "1/3", "2/3", 0], ["Ge", "2e", 0, 0, 0.1782], ["S", "6k", 0.3433, 0, 0.2581]], "relaxed_in": "r²SCAN+rVV10", "starting_structure": "a calculated one from the Alexandria database"}, "values": {"refractive_index_at_long_wavelengths": 2.62, "electronic_permittivity": 6.85, "refractive_index_at_589_nm": 2.82, "refractive_index_at_589_nm_by_polarisation": {"across c": 2.91, "along c": 2.62}, "birefringence_at_long_wavelengths": 0.234, "birefringence_at_589_nm": 0.29, "abbe_number": null, "onset_of_direct_absorption_at_1_per_μm_eV": 2.91, "onset_above_band_gap_eV": 0.99, "onset_of_direct_absorption_at_10_per_μm_eV": 3.13, "direct_absorption_at_589_nm_per_μm": 0, "efficiency_of_an_ideal_solar_cell_0.5_μm_thick_by_direct_absorption_percent": 3.9}, "ground_state": {"method": "r²SCAN+rVV10", "program": "dft", "energy_above_hull_meV_per_atom": 0, "magnetic_order": "none"}, "notes_on_the_results": {"notes": ["Every transition is moved up by 0.52 eV, which makes the least direct gap 2.65 eV, as in HSE06. The band gap in HSE06 is 1.91 eV, and without phonons nothing is absorbed between the two.", "The transition across r²SCAN+rVV10's least direct gap, at Γ, is forbidden or nearly so: its Kane energy 2|p|²/m is under 0.01 eV. The first transition at that point whose mean Kane energy is 1 eV or more lies 0.24 eV higher.", "Some polarisation reaches 1 per μm at 2.89 eV, and at 3.04 eV all of them do, a spread of 0.16 eV. By axis, it is first reached at 2.89 eV across c and 3.04 eV along c.", "Up to 10 eV, the mean ε₂, smoothed, has peaks of 8.4 at 4.5 eV and 10 at 6.0 eV.", "The mean index rises by 0.1968 from 656 to 486 nm, for an Abbe number of 9.2, which doesn't count, since the crystal absorbs at or near those wavelengths.", "Sunlight (AM1.5G) offers 16.7 mA/cm² above the band gap of 1.91 eV, of which a film 500 nm thick on a mirror, with no reflection at its front, absorbs 2.7. With only the radiative loss of a perfect absorber with that gap, a film's efficiency would be 3.9%. That counts only direct absorption. With so indirect a gap a real film also absorbs with a phonon's help, as silicon does, and could be far more efficient."]}, "run_times": {"this_property": ["HSE06 single point with band energies (10 atoms, 81 k-points, bands at 1 k-point): 59 s on 16 vCPUs (AMD EPYC).", "r²SCAN+rVV10 single point with independent-particle optics, 2 runs (10 atoms, 81 k-points): 22 s (1 k-point for the optics, 18 empty bands) and 1.9 min (43 empty bands) on 4 vCPUs.", "Together these used 25 vCPU-minutes."]}}